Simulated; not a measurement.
{"formula": "Ca2PuO6", "space_group": "Pnnm", "property": "refractive index and optical absorption", "method": {"name": "r²SCAN by independent particles, moved to HSE06's gap, without excitons, local fields, phonons or spin–orbit coupling", "program": "dft", "known_error": "We have no test on magnets, and in our tests on 54 other crystals with direct gaps over 1.2 eV, it missed the refractive index measured below the gap by 3% on average."}, "notes": ["Spin–orbit coupling, which is left out, splits a partly filled f shell, and may change the gap and this spectrum markedly.", "The onsets share the error of HSE06's gap. In our three tests on gaps that end in an empty f level, HSE06 without spin–orbit coupling lay 0 to 1.1 eV above the measured optical gap.", "The remaining notes are on the crystal's structure and ground state.", "A partly filled 5f shell has several states in r²SCAN, and a calculation can end in one that is up to 0.1 eV per atom above the lowest, with another gap and another ranking of the magnetic orders.", "r²SCAN puts the filled 5f levels of plutonium too high and the empty ones too low, so the real gap may be much wider than r²SCAN's, as it was by 1.5 to 2 eV in our tests of three dioxides.", "The ground state's band edges weren't searched for again with spin–orbit coupling, so its gap with that may be too wide. The ground state's two gaps alone don't show whether spin–orbit coupling has inverted the bands.", "With spin–orbit coupling a gap in r²SCAN is usually too narrow, unless the bands are inverted, so it needn't be nearer the real one than the gap without.", "r²SCAN can choose the wrong magnetic order, or give one to a crystal that really has none."], "caution": "Some of these results are doubtful; see the notes after them.", "structure": {"cell": {"a": 5.543, "b": 5.785, "c": 9.101}, "sites": [["Ca", "4e", 0, 0, 0.2036], ["Pu", "2c", 0, 0.5, 0], ["O", "4g", 0.1738, 0.2112, 0], ["O", "8h", 0.1969, 0.6496, 0.1522]], "relaxed_in": "r²SCAN", "starting_structure": "a calculated one from the Alexandria database"}, "values": {"refractive_index_at_long_wavelengths": 2.03, "electronic_permittivity": 4.14, "refractive_index_at_589_nm": 2.16, "refractive_index_at_589_nm_by_polarisation": {"along a": 2.07, "along b": 2.2, "along c": 2.2}, "birefringence_at_long_wavelengths": 0.128, "birefringence_at_589_nm": 0.134, "abbe_number": null, "onset_of_direct_absorption_at_1_per_μm_eV": 2.54, "onset_above_band_gap_eV": 0.11, "onset_of_direct_absorption_at_10_per_μm_eV": 2.78, "direct_absorption_at_589_nm_per_μm": 0, "efficiency_of_an_ideal_solar_cell_0.5_μm_thick_by_direct_absorption_percent": 11.1}, "ground_state": {"method": "r²SCAN", "program": "dft", "energy_above_hull_meV_per_atom": 145, "magnetic_order": "antiferromagnetic", "kind_of_order_is_decided_in_this_method": false}, "notes_on_the_results": {"notes": ["Every transition is moved up by 1.75 eV, which makes the least direct gap 2.43 eV, as in HSE06. That is also its band gap.", "The transition across r²SCAN's least direct gap is forbidden or nearly so: its Kane energy 2|p|²/m is under 0.01 eV. No transition at that point up to 3.0 eV higher has a mean Kane energy of 1 eV.", "Some polarisation reaches 1 per μm at 2.50 eV, and at 2.63 eV all of them do, a spread of 0.13 eV. By axis, it is first reached at 2.59 eV along a, 2.61 eV along b and 2.50 eV along c.", "Up to 9 eV, the mean ε₂, smoothed by 0.1 eV, has 5 peaks, of which the lowest in energy and the most prominent are 1.4 at 2.8 eV, 5.7 at 4.3 eV, 7.0 at 7.2 eV and 4.5 at 8.7 eV.", "The mean index rises by 0.1970 from 656 to 486 nm, for an Abbe number of 5.9, which doesn't count, since the crystal absorbs at or near those wavelengths.", "Sunlight (AM1.5G) offers 7.1 mA/cm² above the band gap of 2.43 eV, of which a film 500 nm thick on a mirror, with no reflection at its front, absorbs 5.7. With only the radiative loss of a perfect absorber with that gap, a film's efficiency would be 11.1%. That is as uncertain as the absorption near the edge.", "The shift exceeds the gap that it corrects, so the strength of the absorption near the edge is uncertain. Where that absorption is strong, the index is uncertain too, even at long wavelengths. In a magnet one shift for all transitions is crude, and those within an ion's own shell, which colour many such crystals, are missing. With Pu, spin–orbit coupling could lower the edge by anything from almost nothing to about 1.2 eV, and no value from this spectrum is corrected for that. If p, d or f levels of Pu form a band edge, spin–orbit coupling mixes them, which can brighten a weak or forbidden transition, though not one that parity forbids, and can shrink the spread between polarisations. r²SCAN misplaces the f levels of Pu, so the transitions from or to them are unreliable.", "The order of its spins splits polarisations that the given structure makes alike, so the spread of the onsets is unsure, and the birefringence may owe something to that order.", "HSE06 loses the moments that r²SCAN has, so its gap is that of a state without any.", "The remaining notes are on the crystal's structure and ground state.", "The ground state's moments on plutonium are the spins alone, without the orbital moments that spin–orbit coupling brings. The real moments on plutonium, and their order, may be quite different, or they may vanish.", "The magnetic order is undecided, since the lowest states are too close to rank with confidence.", "The gap depends on the order: in r²SCAN and on the same k-points, another state, with no net moment, has a gap that is 0.10 eV narrower."]}, "run_times": {"this_property": ["HSE06 single point with band energies (36 atoms, 3×3×3 k-mesh, bands at 7 k-points, spin-polarised): 16 min on 32 vCPUs (Intel Xeon).", "PBEsol+U single point (36 atoms, 4 k-points, spin-polarised): 71 s on 4 vCPUs (Intel Xeon).", "HSE06 single point (36 atoms, 3×3×3 k-mesh, spin-polarised): 9.2 min on 32 vCPUs (Intel Xeon).", "r²SCAN single point with independent-particle optics, 2 runs (36 atoms, 64 k-points, spin-polarised): 2.2 min (1 k-point for the optics, 136 empty bands) and 1.7 h (207 empty bands, k·p interpolation between the k-points) on 16 vCPUs (Intel Xeon).", "Together these used 41 vCPU-hours."]}}